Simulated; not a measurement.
{"formula": "BaUBr6", "space_group": "Cc", "property": "band gap", "method": {"name": "HSE06, without phonons or spin–orbit coupling", "program": "dft", "known_error": "We have no test on such magnets, and in our tests on four magnetic dioxides of actinides HSE06 missed the measured gap by 0.3 eV on average."}, "notes": ["Whether the gap is direct is judged in the zone of the magnetic cell, which is twice as large as the crystal's primitive cell and folds its bands.", "Spin–orbit coupling, which is left out, splits a partly filled f shell, and may change this gap markedly.", "The remaining notes are on the crystal's structure and ground state.", "A partly filled 5f shell has several states in r²SCAN, and a calculation can end in one that is up to 0.1 eV per atom above the lowest, with another gap and another ranking of the magnetic orders.", "The ground state's moments on uranium are the spins alone, without the orbital moments that spin–orbit coupling brings. The real moments on uranium, and their order, may be quite different, or they may vanish.", "r²SCAN puts the filled 5f levels of uranium too high and the empty ones too low, so the real gap may be much wider than r²SCAN's, as it was by 1.5 to 2 eV in our tests of three dioxides.", "r²SCAN+rVV10 can choose the wrong magnetic order, or give one to a crystal that really has none."], "caution": "The crystal's structure or ground state is in some doubt; see the notes after the results.", "values": {"band_gap_eV": 3.04, "gap_type": "direct", "least_direct_gap_eV": 3.04, "band_gap_with_spin_orbit_eV": null}, "structure": {"cell": {"a": 7.825, "b": 12.887, "c": 12.254, "beta": 101.87}, "sites": [["Ba", "4a", 0, 0.0778, 0], ["U", "4a", 0.0288, 0.4178, 0.0857], ["Br", "4a", 0.0821, 0.4127, 0.457], ["Br", "4a", 0.1857, 0.2937, 0.9469], ["Br", "4a", 0.2038, 0.1236, 0.4487], ["Br", "4a", 0.3748, 0.448, 0.215], ["Br", "4a", 0.3551, 0.0559, 0.1944], ["Br", "4a", 0.459, 0.256, 0.6981]], "relaxed_in": "r²SCAN+rVV10", "starting_structure": "a guess, made by putting other elements into another crystal's structure, and relaxing or resizing it with learned potentials"}, "ground_state": {"method": "r²SCAN+rVV10", "program": "dft", "energy_above_hull_meV_per_atom": 49, "band_gap_eV": 0.97, "band_gap_with_spin_orbit_eV": 0.94, "magnetic_order": "antiferromagnetic", "kind_of_order_is_decided_in_this_method": false}, "notes_on_the_results": {"notes": ["HSE06 with spin–orbit coupling isn't set up here for magnets. The change that the coupling makes in r²SCAN+rVV10 would leave a gap of 3.01 eV, but what it does to this partly filled shell there needn't hold in HSE06.", "The remaining notes are on the crystal's structure and ground state.", "The crystal's relaxation moved far from the starting structure.", "The crystal's strongest bonds, judged by their lengths, formed layers before its relaxation, and now form a three-dimensional network."]}, "run_times": {"this_property": ["HSE06 single point with band energies, 2 runs (32 atoms, 9 k-points, bands at 7 k-points, spin-polarised): 2.2 to 3.7 h each on 32 vCPUs (Intel Xeon).", "PBEsol+U single point, with its SCF unconverged, 2 runs (32 atoms, 4 k-points, spin-polarised): 6.5 to 13 min each on 4 vCPUs (Intel Xeon).", "PBEsol+U single point (32 atoms, 4 k-points, spin-polarised): 3.7 min on 16 vCPUs (Intel Xeon).", "PBEsol+U single point (32 atoms, 4 k-points, spin-polarised): 87 s on 4 vCPUs (Intel Xeon).", "PBEsol+U search for the lowest filling of the orbitals (32 atoms, 4 k-points, spin-polarised, light settings): 15 min on 4 vCPUs (Intel Xeon).", "Together these used 192 vCPU-hours."]}}